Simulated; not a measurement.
{"formula": "Cu3Nb2O8", "space_group": "P-1", "property": "magnetic ground state among collinear orders", "method": {"name": "r²SCAN+U (U = 3 eV on Cu)", "program": "dft", "known_error": "It can choose the wrong order, or give one to a crystal that really has none, and on three antiferromagnets of divalent Cu in our tests, r²SCAN with a U made the strongest coupling 1.3 to 1.9 times the measured one. Its competing phases and elements may have used one too. Put on one zero, their energies agreed within 0.13 meV per atom in nine of ten, but about one magnetic run in fifty ended in another state."}, "notes": ["The moments are spins alone, and a site's is that within a sphere whose radius is about 0.4 of its atom's shortest bond.", "A label such as Cu1 counts that element's sites, in the structure's order.", "A crystal with this formula and space group has been made, but this one began from another, predicted structure, and needn't have the same arrangement of atoms.", "In our tests on ten oxides and oxychlorides of divalent Cu, the gap in r²SCAN with a U missed measured ones by 0.4 eV on average, and was from 1.0 too narrow to 0.4 too wide."], "caution": "Some of these results are doubtful; see the notes after them.", "structure": {"cell": {"a": 5.047, "b": 5.664, "c": 6.993, "alpha": 61.17, "beta": 83.27, "gamma": 68.1}, "sites": [["Cu", "1a", 0, 0, 0], ["Cu", "2i", 0.4929, -0.012, 0.2912], ["Nb", "2i", 0.2565, 0.5331, 0.8153], ["O", "2i", 0.3872, 0.7833, 0.5782], ["O", "2i", 0.1014, 0.2177, 0.1348], ["O", "2i", 0.3875, 0.7561, -0.0083], ["O", "2i", 0.1725, 0.3363, 0.7067]], "relaxed_in": "r²SCAN+U (U = 3 eV on Cu)", "starting_structure": "a calculated one from the Open Quantum Materials Database"}, "values": {"magnetic_order": "antiferromagnetic", "kind_of_order_is_decided_in_this_method": true, "net_moment_μB_per_formula_unit": 0.0, "site_moments_μB": {"Cu1": [0.72, -0.72], "Cu2": [0.72, -0.72], "O3": [0.12, -0.12], "O1": [0.08, -0.08]}, "list_of_orders": [{"order": "the ground state's order (spins opposed in none of the Cu2–Cu2 pairs at 3.00 Å, none of the Cu1–Cu2 pairs at 3.08 Å, all at 3.36 Å and none at 4.74 Å)", "energy_meV_per_magnetic_atom": -0.8}, {"order": "spins opposed in none of the Cu2–Cu2 pairs at 3.00 Å, none of the Cu1–Cu2 pairs at 3.08 Å, all at 3.36 Å and all at 4.74 Å", "energy_meV_per_magnetic_atom": -0.5}, {"order": "spins opposed in all of the Cu2–Cu2 pairs at 3.00 Å, none of the Cu1–Cu2 pairs at 3.08 Å, all at 3.36 Å and none at 4.74 Å", "energy_meV_per_magnetic_atom": -0.2}, {"order": "parallel spins", "energy_meV_per_magnetic_atom": 0}]}, "ground_state": {"method": "r²SCAN+U", "program": "dft", "energy_above_hull_meV_per_atom": 71}, "notes_on_the_results": {"notes": ["By their coarse meshes of k-points, the list's energies can be several meV off.", "The crystal's relaxation moved far from the starting structure.", "Another structure of this formula, one from the Materials Project in space group P-1 too but with its atoms arranged differently, lies 57 meV per atom below the crystal.", "Spins are parallel out to 3.08 Å, and opposed in all of the Cu1–Cu2 pairs at 3.36 Å and in all of the Cu2–Cu2 pairs at 4.00 Å. The spins form (111) layers 0.9 to 2.3 Å apart, three up and three down.", "This is the lowest state found from 24 collinear starts. The list's distances and energies, per Cu, are from rougher runs with fewer k-points, on the structure relaxed from parallel spins. With the full k-points, and relaxed only where that promised a gain, this state lies 0.8 meV per Cu below parallel spins. Relaxing this order promised next to no gain, so its structure is the one to which the parallel start relaxed. The list leaves out further states, from +0.3 up.", "The electrons with a U may settle in several states, and this is the lowest that a search found in this cell."]}}